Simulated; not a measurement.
{"material": "amorphous SiO₂/largely crystalline HfO₂ with an oxide layer of 75% B and 25% Ga", "family": "dipole layers between amorphous silica and largely crystalline hafnia", "design": {"dopant": "B", "codopant": "Ga", "share": 25}, "added_cations_1e14_per_cm2": {"B": 5.44, "Ga": 1.81}, "method": "Learned potentials made this structure. NEP89 quenched the two films, and PET-MAD relaxed them, and then, with every mass set to 25 u, melted the middle of the stack at 5000 K, held it at 3200 K for 4.5 ps, cooled it to 1400 K in 9 ps and then to 100 K, and relaxed it. r²SCAN at 500 eV (PAW, Γ point, dipole correction) then relaxed it for up to 12 steps, towards 0.12 eV/Å. Atoms tagged 0 stayed where the potentials put them, and those tagged 2 moved as one body. The undoped stacks' and crystalline oxides' values were calculated beforehand in the DFT code, with the same PAW files. A threshold shift is the vacuum step of a blank, which is the same stack with a layer of HfO₂, less this stack's.", "check_against_measurements": "This method missed its check: for six elements, differences between mean shifts were 0.32 V off, where 0.25 was allowed and predicting no change gives 0.44. That supports a large change's direction, and not its size. The other quantities are unchecked. No measured shift was compared for B. No measured shift was compared for Ga.", "limits": "There is no silicon channel, gate metal or fixed charge, and the layer was put at the interface by hand. The potentials have no explicit long-range electrostatics. PET-MAD's energies favour large dipoles more than r²SCAN's do, so it probably exaggerates differences between layers. The slab's free faces can set its gap. The melt's height is fixed by an assumed volume for each oxide, which the added thickness mostly repeats.", "note": "This is one small glass. Its step scatters from glass to glass by 0.6 to 1.2 V, depending on the layer, so only the mean of many is a prediction. A state's shares are as the DFT code divides it among the atoms, and another division would give other shares.", "zero_of_the_shifts": "The blank only adds HfO₂ to HfO₂, which should shift nothing, yet its vacuum step lies 0.26 ± 0.05 V from that of the stack with no layer, for an unknown cause. So the zero of these shifts is unsure by about that much, and those from the blank were mostly more negative than the measured ones.", "threshold_shift_of_all_cells_V": {"mean": 0.026, "standard_error": 0.08, "cells": 128, "mean_from_the_stack_with_no_layer": 0.29}, "r2SCAN": {"vacuum_step_hafnia_less_silica_eV": -1.86, "slab_gap_eV": 3.983, "highest_filled_state_shares": {"O": 0.95, "Si": 0.03, "Hf": 0.0, "Ga": 0.02, "B": 0.0}, "lowest_empty_state_shares": {"O": 0.4, "Si": 0.0, "Hf": 0.6, "Ga": 0.0, "B": 0.0}, "threshold_shift_V": 0.157, "largest_force_left_eV_per_angstrom": 0.082, "dopants": {"B": {"effective_coordination_number": 2.95, "oxygen_bond_angstrom": 1.371, "share_of_its_oxygens_on_Si": 0.47, "share_of_its_oxygens_on_Hf": 0.41}, "Ga": {"effective_coordination_number": 4.34, "oxygen_bond_angstrom": 1.874, "share_of_its_oxygens_on_Si": 0.22, "share_of_its_oxygens_on_Hf": 0.56}}, "Si_O_Si_bridges": 42, "oxygens_on_one_Si": 12, "O_O_bonds": 0}, "structure_from_the_learned_potentials": {"cell_angstrom": [10.5, 10.5, 28.0], "elements": "O O O O O Si Si Si Si O Si Si O O O O O O O O Si Si O O Si Si O O O O Si O O Si Si O O Si O O Si Si Si Si O Si O O O O O O Si Si O O O Si O O O O O Si O O O O O Si O O Hf O Hf Hf Hf Hf O O O O O O O O O O O Hf O O O O O O O O O O O O O O Hf Hf Hf O O O O O Hf Hf Hf O O O O O Hf Hf Hf Hf Hf Hf O Hf O Hf Hf O O O O O Hf Hf O O Hf O O O Ga O O O O B Ga O O B B O O B O B O O O B", "tags": "01101001111001001110010101100011110000111111101110000111000000000011100122111121112121122122212112121221121221212121121212212222112211112122211211111111111111111111", "positions_angstrom": [[1.5, 6.109, 8.434], [0.121, 9.674, 11.496], [8.139, 0.262, 11.828], [9.453, 1.032, 5.107], [10.44, 7.244, 12.617], [4.208, 8.184, 6.112], [9.647, 2.476, 5.902], [0.633, 6.758, 13.982], [0.608, 8.138, 11.419], [3.687, 9.434, 10.273], [7.744, 5.066, 9.326], [3.072, 6.487, 8.301], [7.533, 4.379, 7.803], [1.759, 5.644, 13.69], [8.498, 3.562, 5.489], [2.8, 2.696, 7.426], [2.539, 1.862, 9.808], [3.372, 3.666, 14.384], [5.996, 0.244, 10.798], [9.347, 2.106, 7.465], [7.524, 4.675, 6.217], [2.09, 4.079, 13.463], [7.769, 8.031, 7.546], [2.404, 3.69, 11.913], [6.704, 9.218, 7.576], [10.484, 6.578, 8.75], [7.378, 6.857, 12.659], [3.265, 4.152, 5.342], [8.193, 6.123, 5.832], [9.105, 8.671, 5.306], [3.227, 2.462, 11.186], [0.707, 3.333, 13.927], [9.36, 0.589, 9.59], [0.102, 1.85, 13.528], [9.963, 10.041, 5.618], [0.976, 9.902, 5.099], [5.645, 8.907, 6.391], [2.952, 1.328, 8.291], [1.267, 9.892, 16.214], [3.207, 1.25, 12.256], [6.672, 7.316, 11.292], [3.653, 7.915, 10.872], [9.62, 0.42, 11.187], [6.111, 3.65, 11.583], [9.354, 5.479, 9.21], [2.338, 2.895, 5.87], [10.273, 1.707, 11.928], [3.599, 6.721, 9.79], [6.964, 6.392, 9.941], [3.351, 7.867, 7.465], [0.69, 3.065, 5.737], [9.98, 10.101, 7.241], [4.397, 5.188, 5.98], [4.974, 10.186, 9.656], [5.804, 9.05, 8.882], [5.654, 4.842, 12.569], [5.934, 4.643, 5.777], [2.359, 10.478, 5.714], [3.961, 5.355, 7.548], [3.424, 9.337, 5.292], [2.252, 0.192, 7.346], [2.692, 1.472, 5.12], [4.458, 0.77, 8.554], [8.807, 7.499, 6.439], [10.143, 7.243, 7.302], [4.354, 6.725, 5.365], [0.113, 7.626, 9.972], [7.2, 3.932, 10.364], [4.756, 2.969, 10.93], [9.003, 0.622, 8.022], [7.481, 0.161, 7.592], [2.22, 7.937, 11.658], [3.922, 4.832, 22.472], [5.072, 3.081, 22.897], [8.305, 8.326, 18.818], [5.521, 2.931, 17.589], [0.192, 6.484, 17.455], [5.841, 10.062, 17.312], [10.322, 3.091, 22.901], [1.796, 10.036, 19.015], [3.984, 6.334, 18.405], [1.427, 3.096, 19.262], [2.63, 3.089, 22.848], [1.833, 1.906, 17.12], [5.392, 4.832, 21.083], [9.2, 1.705, 14.352], [9.292, 4.74, 16.791], [5.391, 8.334, 21.081], [10.318, 10.09, 22.896], [7.197, 2.123, 14.361], [7.876, 10.088, 22.846], [7.918, 8.338, 20.889], [5.393, 1.336, 21.078], [4.033, 3.15, 19.043], [2.627, 10.086, 22.843], [4.491, 1.046, 17.719], [9.386, 10.087, 19.147], [2.671, 1.341, 20.888], [1.489, 6.55, 19.193], [2.669, 8.34, 20.884], [4.584, 8.701, 18.112], [5.069, 10.084, 22.893], [5.066, 6.582, 22.896], [6.997, 1.405, 17.09], [5.71, 6.747, 17.295], [1.257, 10.091, 21.37], [2.806, 1.455, 18.719], [7.92, 4.837, 20.891], [10.318, 6.587, 22.897], [5.762, 6.384, 15.388], [7.875, 6.591, 22.847], [7.072, 8.322, 17.218], [6.51, 3.085, 21.371], [8.264, 1.307, 18.781], [1.26, 3.091, 21.373], [5.116, 9.495, 15.579], [6.801, 6.645, 19.222], [7.922, 1.34, 20.89], [9.291, 6.393, 18.879], [7.879, 3.088, 22.848], [2.834, 4.729, 18.636], [3.92, 8.334, 22.469], [9.17, 8.337, 22.474], [7.988, 4.802, 18.801], [6.506, 6.584, 21.372], [9.173, 4.837, 22.475], [2.626, 6.589, 22.839], [3.925, 1.334, 22.472], [1.36, 4.794, 17.236], [0.264, 3.031, 17.511], [6.508, 10.086, 21.371], [0.141, 8.34, 21.084], [6.781, 2.987, 19.246], [9.268, 3.18, 18.913], [8.069, 4.69, 14.683], [1.896, 7.725, 16.943], [9.174, 1.34, 22.475], [2.839, 8.14, 18.743], [0.143, 1.343, 21.085], [2.671, 4.834, 20.886], [1.255, 6.588, 21.368], [7.354, 8.76, 10.965], [5.983, 0.62, 14.173], [0.141, 4.838, 21.082], [6.59, 5.773, 13.872], [6.942, 2.674, 12.585], [3.573, 0.079, 14.247], [5.068, 7.633, 11.611], [10.055, 6.156, 15.148], [1.505, 8.629, 15.905], [0.18, 10.108, 17.682], [1.282, 8.051, 14.689], [9.782, 1.246, 17.344], [4.226, 3.664, 15.438], [4.888, 10.404, 14.599], [1.391, 0.874, 13.806], [3.933, 4.078, 16.722], [7.128, 10.072, 11.219], [9.878, 8.35, 17.428], [9.066, 5.141, 15.447], [5.51, 3.076, 15.397], [6.488, 4.813, 17.476], [6.858, 10.127, 19.19], [2.711, 0.753, 13.429]]}, "structure_after_r2SCAN": {"cell_angstrom": [10.5, 10.5, 28.0], "elements": "O O O O O Si Si Si Si O Si Si O O O O O O O O Si Si O O Si Si O O O O Si O O Si Si O O Si O O Si Si Si Si O Si O O O O O O Si Si O O O Si O O O O O Si O O O O O Si O O Hf O Hf Hf Hf Hf O O O O O O O O O O O Hf O O O O O O O O O O O O O O Hf Hf Hf O O O O O Hf Hf Hf O O O O O Hf Hf Hf Hf Hf Hf O Hf O Hf Hf O O O O O Hf Hf O O Hf O O O Ga O O O O B Ga O O B B O O B O B O O O B", "tags": "01101001111001001110010101100011110000111111101110000111000000000011100122111121112121122122212112121221121221212121121212212222112211112122211211111111111111111111", "positions_angstrom": [[1.5, 6.109, 8.434], [-0.005, 9.523, 11.582], [8.132, 0.251, 11.923], [9.453, 1.032, 5.107], [10.461, 6.911, 12.364], [4.208, 8.184, 6.112], [9.647, 2.476, 5.902], [0.656, 6.418, 13.719], [0.595, 8.039, 11.357], [3.724, 9.43, 10.291], [7.758, 5.07, 9.299], [3.072, 6.487, 8.301], [7.533, 4.379, 7.803], [1.871, 5.381, 13.533], [8.498, 3.562, 5.489], [2.8, 2.696, 7.426], [2.436, 1.731, 9.78], [3.577, 3.378, 14.099], [6.053, 0.258, 10.734], [9.347, 2.106, 7.465], [7.524, 4.675, 6.217], [2.215, 3.826, 13.35], [7.769, 8.031, 7.546], [2.376, 3.519, 11.773], [6.704, 9.218, 7.576], [10.487, 6.573, 8.726], [7.38, 6.73, 12.614], [3.265, 4.152, 5.342], [8.193, 6.123, 5.832], [9.105, 8.671, 5.306], [3.223, 2.314, 11.088], [0.908, 3.009, 13.933], [9.297, 0.503, 9.608], [0.249, 1.583, 13.43], [9.963, 10.041, 5.618], [0.976, 9.902, 5.099], [5.645, 8.907, 6.391], [2.952, 1.328, 8.291], [1.81, 9.225, 16.167], [3.287, 1.124, 12.177], [6.661, 7.272, 11.29], [3.661, 7.907, 10.871], [9.608, 0.315, 11.181], [6.061, 3.529, 11.369], [9.364, 5.483, 9.211], [2.338, 2.895, 5.87], [10.368, 1.584, 11.838], [3.612, 6.72, 9.785], [6.967, 6.385, 9.919], [3.351, 7.867, 7.465], [0.69, 3.065, 5.737], [9.98, 10.101, 7.241], [4.397, 5.188, 5.98], [4.991, 10.181, 9.636], [5.819, 9.03, 8.889], [5.585, 4.74, 12.295], [5.934, 4.643, 5.777], [2.359, 10.478, 5.714], [3.961, 5.355, 7.548], [3.424, 9.337, 5.292], [2.252, 0.192, 7.346], [2.692, 1.472, 5.12], [4.458, 0.77, 8.554], [8.807, 7.499, 6.439], [10.143, 7.243, 7.302], [4.354, 6.725, 5.365], [0.123, 7.696, 9.868], [7.207, 3.874, 10.248], [4.722, 2.825, 10.72], [9.003, 0.622, 8.022], [7.481, 0.161, 7.592], [2.207, 7.936, 11.621], [4.109, 4.067, 22.029], [5.259, 2.316, 22.454], [8.474, 7.606, 18.388], [5.685, 2.18, 17.215], [0.353, 5.762, 17.034], [6.015, 9.315, 16.837], [10.509, 2.326, 22.458], [1.927, 9.31, 18.725], [4.124, 5.619, 18.178], [1.572, 2.334, 18.802], [2.817, 2.324, 22.404], [2.093, 1.315, 16.632], [5.58, 4.067, 20.64], [9.353, 1.437, 14.25], [9.428, 4.132, 16.339], [5.579, 7.569, 20.637], [10.506, 9.325, 22.452], [7.274, 1.559, 13.9], [8.064, 9.323, 22.403], [8.106, 7.573, 20.446], [5.58, 0.57, 20.635], [4.184, 2.375, 18.638], [2.814, 9.32, 22.4], [4.677, 0.282, 17.339], [9.54, 9.355, 18.77], [2.858, 0.576, 20.445], [1.636, 5.826, 18.759], [2.857, 7.574, 20.44], [4.718, 7.94, 17.585], [5.256, 9.319, 22.45], [5.254, 5.817, 22.452], [7.168, 0.663, 16.638], [5.806, 6.026, 17.023], [1.445, 9.325, 20.927], [2.957, 0.704, 18.252], [8.108, 4.071, 20.448], [10.505, 5.822, 22.454], [5.672, 5.771, 15.131], [8.062, 5.826, 22.403], [7.228, 7.571, 16.795], [6.698, 2.32, 20.928], [8.447, 0.566, 18.331], [1.448, 2.326, 20.929], [5.347, 8.98, 15.043], [6.984, 5.912, 18.819], [8.109, 0.575, 20.447], [9.45, 5.688, 18.457], [8.066, 2.323, 22.404], [2.98, 3.967, 18.226], [4.107, 7.568, 22.026], [9.357, 7.572, 22.031], [8.185, 4.072, 18.352], [6.694, 5.819, 20.928], [9.36, 4.072, 22.032], [2.813, 5.824, 22.396], [4.112, 0.569, 22.028], [1.51, 4.086, 16.82], [0.437, 2.309, 16.963], [6.696, 9.321, 20.928], [0.329, 7.574, 20.641], [6.972, 2.216, 18.813], [9.436, 2.451, 18.37], [8.096, 4.358, 14.314], [2.101, 6.907, 16.466], [9.361, 0.574, 22.032], [2.989, 7.396, 18.306], [0.33, 0.578, 20.641], [2.858, 4.069, 20.443], [1.443, 5.823, 20.924], [7.342, 8.743, 11.05], [5.996, 0.134, 13.569], [0.328, 4.073, 20.639], [6.628, 5.446, 13.633], [6.874, 2.551, 12.373], [3.628, -0.452, 13.873], [5.065, 7.61, 11.625], [10.117, 5.704, 14.82], [1.764, 8.007, 15.636], [0.394, 9.369, 17.371], [1.228, 7.743, 14.42], [10.034, 0.467, 16.948], [4.434, 3.173, 15.122], [4.978, 9.89, 14.109], [1.476, 0.519, 13.646], [4.147, 3.489, 16.428], [7.101, 10.05, 11.261], [10.106, 7.666, 17.036], [9.136, 4.672, 15.065], [5.644, 2.454, 15.034], [6.654, 4.074, 17.098], [7.025, 9.378, 18.735], [2.787, 0.405, 13.224]]}, "run_times": ["melt and quench of 2 cells with the learned potential PET-MAD, 64 runs (164 atoms): 2,203 to 5,410 s each on 4 vCPUs (AMD EPYC, Intel Xeon).", "r²SCAN relaxation, 128 runs (164 atoms): 99 to 746 s each on 16 vCPUs (AMD EPYC, Intel Xeon).", "HSE06 single point, 4 runs (164 atoms): 382 to 985 s each on 16 vCPUs (AMD EPYC, Intel Xeon)."]}